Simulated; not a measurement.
{"formula": "BSb", "space_group": "F-43m", "property": "the gap in a hybrid whose exact exchange follows the crystal's screening at every distance", "method": {"name": "a range-separated dielectric-dependent hybrid, starting from the crystal as relaxed in r²SCAN", "program": "dft", "run_in": "DD-RSH-CAM with spin–orbit coupling", "in_general": "DD-RSH-CAM (Chen et al., 2018, Phys. Rev. Materials 2, 073803) has full exact exchange at short range, and at long range a share 1/ε∞, by r²SCAN. Elements beyond Ni bring spin–orbit coupling, except beside some lanthanides. Zero-point motion is omitted. On 37 semiconductors without O or Cu, at measured cells, its mean error was 0.16 eV, and plain HSE06's 0.22. Many oxides' gaps are 0.5 to 1 eV too wide. The DFT code gives the permittivity, the screening and the levels. Our own scripts fit the range, and find the band edges, taking levels between the k-mesh's points from a like hybrid of shorter range."}, "notes": ["The DFT code calculated the crystal as relaxed in r²SCAN, with no atom moved, and made its orbitals self-consistent in the dielectric-dependent hybrid DD-RSH-CAM. Here its share of exact exchange falls from 100% at short range to 9.2% at long range, and the rest is PBE's. The share is half way down when two electrons are 0.37 Å apart.", "The share at long range is the inverse of the electronic permittivity, which by perturbation theory in r²SCAN is 10.8."], "structure": {"cell": {"a": 5.248}, "sites": [["B", "4a", 0, 0, 0], ["Sb", "4c", 0.25, 0.25, 0.25]], "relaxed_in": "r²SCAN", "starting_structure": "a calculated one from the Materials Project"}, "values": {"band_gap_by_DD-RSH-CAM_in_eV": 1.04, "excess_of_the_least_direct_gap_over_the_band_gap_by_DD-RSH-CAM_in_eV": 2.11, "electronic_permittivity_by_r²SCAN": 10.82, "inverse_range_of_the_screening_in_Å⁻¹": 1.3}, "notes_on_the_results": {"notes": ["The inverse range, μ = 1.30 Å⁻¹, is fitted to the screening, as calculated at 168 wavevectors in the random-phase approximation on r²SCAN's bands.", "Band gap in DD-RSH-CAM, with spin–orbit coupling: 1.04 eV, indirect, from Γ to X. The least direct gap is 3.15 eV, at Γ. Without the coupling the band gap is 1.13 eV."]}, "run_times": {"this_calculation": ["r²SCAN DFPT permittivity and Born charges with their ground state (2 atoms, 432 k-points, further k-points of its own for the field's response): 36 s on 4 vCPUs (Intel Xeon).", "RPA@r²SCAN dielectric matrix at one q-point with its ground state (2 atoms, 16 k-points, 324 empty bands, 150 eV screening cutoff): 5 s on 4 vCPUs (Intel Xeon).", "DD-RSH-CAM single point (2 atoms, 432 k-points): 10 s on 16 vCPUs (Intel Xeon).", "DD-RSH-CAM's screened stand-in single point with band energies (2 atoms, 432 k-points, bands at 1 k-point): 14 s on 16 vCPUs (Intel Xeon).", "r²SCAN+SOC single point with band energies (2 atoms, 7×7×7 k-mesh, with a search for the band edges over many further k-points): 24 s on 4 vCPUs (Intel Xeon).", "DD-RSH-CAM+SOC single point (2 atoms, 432 k-points): 48 s on 16 vCPUs (Intel Xeon).", "DD-RSH-CAM's screened stand-in+SOC single point with band energies (2 atoms, 432 k-points, bands at 1 k-point): 1.7 min on 16 vCPUs (Intel Xeon).", "Together these used 50 vCPU-minutes."]}}